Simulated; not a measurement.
{"material": "In₀.₄₃₇₅Ga₀.₅₆₂₅P/Ge on GaAs(110)", "family": "junctions between semiconductors of different families", "design": {"substrate": "GaAs", "face": "110", "first": "In0.4375Ga0.5625P", "second": "Ge"}, "junction": "In₀.₄₃₇₅Ga₀.₅₆₂₅P/Ge on GaAs(110)", "substrate": "GaAs", "face": "110", "method": "VASP. Each layer is strained to the substrate's lattice and relaxed in r²SCAN+rVV10. Its band edges are HSE06's, plus the shift that spin–orbit coupling gives the valence edge in r²SCAN. A superlattice of the two, relaxed in r²SCAN, lines them up. An alloy's conduction edge is the centre of its lowest unfolded valley. Its valence edge comes from the centre of its cell's three top levels, split again by the standard three-band formula, with its parents' calculated splitting under this strain and the cell's own strength of spin–orbit coupling.", "check_against_measurements": {"summary": "Against 14 measured junctions between families, the barrier for holes missed by 0.38 eV on average and by up to 0.75. Ten have germanium or its tin alloy as one side, six of them from one laboratory, and all ten steps came out too large in size. Only two join a III–V to a II–VI, and both came out about 0.2 eV too small. The other two, with silicon and copper chloride, came out 0.6 eV too small, and silicon-rich layers were left out of these rules after that was seen. Ten were measured on (001), where the offset depends on the interface's make-up, and all were calculated on (110). Barriers for electrons missed by 0.34 on average, their changes were no better than predicting none, and the gaps weren't scored.", "properties": {"barrier for holes": {"bar": "missed, with values 0.38 eV off on average against a bar of 0.34, though its error in a change is 0.17 where predicting no change has 0.49", "least_change_taken_as_resolved": "0.65 eV"}}, "failed": {"barrier for electrons": "an error in a change of 0.34 eV, against a bar of 0.17 and 0.33 for predicting no change"}}, "limits": "The atoms are at rest and the interfaces abrupt. Each layer is taken as coherent and uniform, whether or not it could be grown so. This method's gaps are mostly too small, by up to about 0.3 eV in cubic III–V compounds, 0.5 in cubic II–VI ones and 0.9 in ZnO, so it can close a narrow gap that is really open. Real interfaces between families mix and dope each other, which is left out. Against the centre of the top levels in cells of 256 atoms, in r²SCAN without spin–orbit coupling, an alloy's valence edge was mostly within 0.04 eV, but up to 0.12 too low in alloys of very unlike anions, whose highest, partly localised level lay up to 0.18 above it. The small cell also mixes the valleys, so the conduction edge can lie 0.3 eV above the cell's lowest level, and is then uncertain by about 0.1.", "definition": "A barrier is the step in energy that a carrier meets in passing from the first layer into the second, as the mean of the superlattice's two interfaces. For electrons it is the second layer's conduction edge less the first's, and for holes the first layer's valence edge less the second's.", "barriers_eV": {"HSE06": {"electrons": -0.228, "holes": -0.926}, "HSE06 with spin–orbit coupling": {"electrons": -0.228, "holes": -1.002}}, "alignment_as_calculated": "of type I, with both carriers in the second layer, though its smaller barrier is near enough to zero for the method's error to change the type", "first_layer": {"material": "In0.4375Ga0.5625P", "cell": "one special quasirandom structure of 32 atoms", "unstrained_a_by_Vegards_law_A": 5.632, "mean_strain_in_plane_percent": 0.34, "strain_along_growth_axis_percent": -0.22, "mean_tensile_stress_in_plane_GPa": 0.6, "mean_bond_lengths_A": {"Ga–P": 2.379, "In–P": 2.53}, "band_gap_eV": {"HSE06": 1.96, "HSE06 with spin–orbit coupling": 1.942}, "HSE06_valleys_above_conduction_edge_eV": {"Γ": [0.0], "X": [0.33, 0.33, 0.23], "Δ": [0.34, 0.35, 0.24], "L": [0.25, 0.25, 0.31, 0.34]}, "splitting_of_top_two_valence_bands_from_its_parents_under_this_strain_eV": 0.026, "small_cells_own_highest_level_above_the_valence_edge_eV": 0.014, "structure_before_relaxing": {"cell_A": [[7.992, 0.0, 0.0], [0.0, 11.302, 0.0], [0.0, 0.0, 7.949]], "symbols": ["In", "P", "In", "P", "Ga", "P", "Ga", "P", "In", "P", "In", "P", "Ga", "P", "In", "P", "In", "P", "Ga", "P", "Ga", "P", "Ga", "P", "Ga", "P", "In", "P", "Ga", "P", "Ga", "P"], "positions_A": [[0.0, 0.0, 0.994], [0.0, 1.413, 2.981], [1.998, 2.826, 2.981], [1.998, 4.238, 0.994], [0.0, 0.0, 4.968], [0.0, 1.413, 6.955], [1.998, 2.826, 6.955], [1.998, 4.238, 4.968], [0.0, 5.651, 0.994], [0.0, 7.064, 2.981], [1.998, 8.476, 2.981], [1.998, 9.889, 0.994], [0.0, 5.651, 4.968], [0.0, 7.064, 6.955], [1.998, 8.476, 6.955], [1.998, 9.889, 4.968], [3.996, 0.0, 0.994], [3.996, 1.413, 2.981], [5.994, 2.826, 2.981], [5.994, 4.238, 0.994], [3.996, 0.0, 4.968], [3.996, 1.413, 6.955], [5.994, 2.826, 6.955], [5.994, 4.238, 4.968], [3.996, 5.651, 0.994], [3.996, 7.064, 2.981], [5.994, 8.476, 2.981], [5.994, 9.889, 0.994], [3.996, 5.651, 4.968], [3.996, 7.064, 6.955], [5.994, 8.476, 6.955], [5.994, 9.889, 4.968]]}, "structure_after_relaxing": {"cell_A": [[7.992, 0.0, 0.0], [0.0, 11.302, 0.0], [0.0, 0.0, 7.948]], "symbols": ["In", "P", "In", "P", "Ga", "P", "Ga", "P", "In", "P", "In", "P", "Ga", "P", "In", "P", "In", "P", "Ga", "P", "Ga", "P", "Ga", "P", "Ga", "P", "In", "P", "Ga", "P", "Ga", "P"], "positions_A": [[-0.04, 0.047, 0.958], [-0.111, 1.442, 3.073], [2.012, 2.848, 3.027], [2.095, 4.214, 0.885], [-0.039, 0.071, 5.005], [-0.001, 1.553, 6.864], [2.014, 2.865, 6.899], [1.994, 4.347, 5.071], [-0.03, 5.596, 0.957], [0.002, 6.95, 3.09], [2.023, 8.447, 3.047], [1.997, 9.889, 0.999], [-0.038, 5.605, 5.002], [-0.105, 7.066, 6.842], [2.021, 8.45, 6.897], [2.005, 10.101, 4.973], [4.033, 0.047, 0.956], [4.104, 1.418, 3.083], [5.977, 2.84, 3.034], [5.908, 4.105, 0.996], [4.027, 0.063, 5.004], [3.995, 1.53, 6.847], [5.978, 2.851, 6.907], [5.992, 4.237, 4.971], [4.038, 5.576, 0.955], [3.998, 6.859, 2.985], [5.972, 8.443, 3.039], [5.992, 9.769, 0.888], [4.028, 5.596, 4.995], [4.106, 6.975, 6.936], [5.977, 8.446, 6.899], [5.977, 9.981, 5.078]]}}, "second_layer": {"material": "Ge", "cell": "four atoms", "unstrained_a_by_Vegards_law_A": 5.65, "mean_strain_in_plane_percent": 0.02, "strain_along_growth_axis_percent": 0.04, "mean_tensile_stress_in_plane_GPa": -0.0, "mean_bond_lengths_A": {"Ge–Ge": 2.447}, "band_gap_eV": {"HSE06": 0.806, "HSE06 with spin–orbit coupling": 0.711}, "HSE06_valleys_above_conduction_edge_eV": {"L": [0.0, 0.0, -0.0, -0.0], "Γ": [0.08], "Δ": [0.24, 0.24, 0.24], "X": [0.44, 0.44, 0.44]}, "r2SCAN_splitting_of_top_two_valence_bands_eV": 0.002, "structure_before_relaxing": {"cell_A": [[3.996, 0.0, 0.0], [0.0, 5.651, 0.0], [0.0, 0.0, 3.995]], "symbols": ["Ge", "Ge", "Ge", "Ge"], "positions_A": [[0.0, 0.0, 0.999], [0.0, 1.413, 2.996], [1.998, 2.826, 2.996], [1.998, 4.238, 0.999]]}, "structure_after_relaxing": {"cell_A": [[3.996, 0.0, 0.0], [0.0, 5.651, 0.0], [0.0, 0.0, 3.997]], "symbols": ["Ge", "Ge", "Ge", "Ge"], "positions_A": [[0.0, 0.0, 0.999], [-0.0, 1.413, 2.998], [1.998, 2.826, 2.998], [1.998, 4.238, 0.999]]}}, "superlattice_before_relaxing": {"cell_A": [[7.992, 0.0, 0.0], [0.0, 11.302, 0.0], [0.0, 0.0, 31.883]], "symbols": ["In", "P", "In", "P", "Ga", "P", "Ga", "P", "In", "P", "In", "P", "Ga", "P", "In", "P", "In", "P", "Ga", "P", "Ga", "P", "Ga", "P", "Ga", "P", "In", "P", "Ga", "P", "Ga", "P", "In", "P", "In", "P", "Ga", "P", "Ga", "P", "In", "P", "In", "P", "Ga", "P", "In", "P", "In", "P", "Ga", "P", "Ga", "P", "Ga", "P", "Ga", "P", "In", "P", "Ga", "P", "Ga", "P", "Ge", "Ge", "Ge", "Ge", "Ge", "Ge", "Ge", "Ge", "Ge", "Ge", "Ge", "Ge", "Ge", "Ge", "Ge", "Ge", "Ge", "Ge", "Ge", "Ge", "Ge", "Ge", "Ge", "Ge", "Ge", "Ge", "Ge", "Ge", "Ge", "Ge", "Ge", "Ge", "Ge", "Ge", "Ge", "Ge", "Ge", "Ge", "Ge", "Ge", "Ge", "Ge", "Ge", "Ge", "Ge", "Ge", "Ge", "Ge", "Ge", "Ge", "Ge", "Ge", "Ge", "Ge", "Ge", "Ge", "Ge", "Ge", "Ge", "Ge", "Ge", "Ge", "Ge", "Ge"], "positions_A": [[7.951, 0.047, 0.958], [7.881, 1.442, 3.073], [2.012, 2.848, 3.027], [2.095, 4.214, 0.885], [7.953, 0.071, 5.005], [7.991, 1.553, 6.864], [2.014, 2.865, 6.899], [1.994, 4.347, 5.071], [7.962, 5.596, 0.957], [0.002, 6.95, 3.09], [2.023, 8.447, 3.047], [1.997, 9.889, 0.999], [7.954, 5.605, 5.002], [7.887, 7.066, 6.842], [2.021, 8.45, 6.897], [2.005, 10.101, 4.973], [4.033, 0.047, 0.956], [4.104, 1.418, 3.083], [5.977, 2.84, 3.034], [5.908, 4.105, 0.996], [4.027, 0.063, 5.004], [3.995, 1.53, 6.847], [5.978, 2.851, 6.907], [5.992, 4.237, 4.971], [4.038, 5.576, 0.955], [3.998, 6.859, 2.985], [5.972, 8.443, 3.039], [5.992, 9.769, 0.888], [4.028, 5.596, 4.995], [4.106, 6.975, 6.936], [5.977, 8.446, 6.899], [5.977, 9.981, 5.078], [7.951, 0.047, 8.906], [7.881, 1.442, 11.02], [2.012, 2.848, 10.975], [2.095, 4.214, 8.833], [7.953, 0.071, 12.953], [7.991, 1.553, 14.812], [2.014, 2.865, 14.847], [1.994, 4.347, 13.019], [7.962, 5.596, 8.905], [0.002, 6.95, 11.037], [2.023, 8.447, 10.995], [1.997, 9.889, 8.947], [7.954, 5.605, 12.95], [7.887, 7.066, 14.79], [2.021, 8.45, 14.844], [2.005, 10.101, 12.921], [4.033, 0.047, 8.903], [4.104, 1.418, 11.031], [5.977, 2.84, 10.981], [5.908, 4.105, 8.943], [4.027, 0.063, 12.951], [3.995, 1.53, 14.795], [5.978, 2.851, 14.854], [5.992, 4.237, 12.918], [4.038, 5.576, 8.903], [3.998, 6.859, 10.932], [5.972, 8.443, 10.987], [5.992, 9.769, 8.835], [4.028, 5.596, 12.943], [4.106, 6.975, 14.884], [5.977, 8.446, 14.847], [5.977, 9.981, 13.025], [0.0, 0.0, 16.894], [0.0, 1.413, 18.893], [1.998, 2.826, 18.893], [1.998, 4.238, 16.894], [0.0, 0.0, 20.891], [0.0, 1.413, 22.89], [1.998, 2.826, 22.89], [1.998, 4.238, 20.891], [0.0, 0.0, 24.888], [0.0, 1.413, 26.887], [1.998, 2.826, 26.887], [1.998, 4.238, 24.888], [0.0, 0.0, 28.885], [0.0, 1.413, 30.883], [1.998, 2.826, 30.883], [1.998, 4.238, 28.885], [0.0, 5.651, 16.894], [0.0, 7.064, 18.893], [1.998, 8.477, 18.893], [1.998, 9.889, 16.894], [0.0, 5.651, 20.891], [0.0, 7.064, 22.89], [1.998, 8.477, 22.89], [1.998, 9.889, 20.891], [0.0, 5.651, 24.888], [0.0, 7.064, 26.887], [1.998, 8.477, 26.887], [1.998, 9.889, 24.888], [0.0, 5.651, 28.885], [0.0, 7.064, 30.883], [1.998, 8.477, 30.883], [1.998, 9.889, 28.885], [3.996, 0.0, 16.894], [3.996, 1.413, 18.893], [5.994, 2.826, 18.893], [5.994, 4.238, 16.894], [3.996, 0.0, 20.891], [3.996, 1.413, 22.89], [5.994, 2.826, 22.89], [5.994, 4.238, 20.891], [3.996, 0.0, 24.888], [3.996, 1.413, 26.887], [5.994, 2.826, 26.887], [5.994, 4.238, 24.888], [3.996, 0.0, 28.885], [3.996, 1.413, 30.883], [5.994, 2.826, 30.883], [5.994, 4.238, 28.885], [3.996, 5.651, 16.894], [3.996, 7.064, 18.893], [5.994, 8.477, 18.893], [5.994, 9.889, 16.894], [3.996, 5.651, 20.891], [3.996, 7.064, 22.89], [5.994, 8.477, 22.89], [5.994, 9.889, 20.891], [3.996, 5.651, 24.888], [3.996, 7.064, 26.887], [5.994, 8.477, 26.887], [5.994, 9.889, 24.888], [3.996, 5.651, 28.885], [3.996, 7.064, 30.883], [5.994, 8.477, 30.883], [5.994, 9.889, 28.885]]}, "superlattice_after_relaxing": {"cell_A": [[7.992, 0.0, 0.0], [0.0, 11.302, 0.0], [0.0, 0.0, 31.883]], "symbols": ["In", "P", "In", "P", "Ga", "P", "Ga", "P", "In", "P", "In", "P", "Ga", "P", "In", "P", "In", "P", "Ga", "P", "Ga", "P", "Ga", "P", "Ga", "P", "In", "P", "Ga", "P", "Ga", "P", "In", "P", "In", "P", "Ga", "P", "Ga", "P", "In", "P", "In", "P", "Ga", "P", "In", "P", "In", "P", "Ga", "P", "Ga", "P", "Ga", "P", "Ga", "P", "In", "P", "Ga", "P", "Ga", "P", "Ge", "Ge", "Ge", "Ge", "Ge", "Ge", "Ge", "Ge", "Ge", "Ge", "Ge", "Ge", "Ge", "Ge", "Ge", "Ge", "Ge", "Ge", "Ge", "Ge", "Ge", "Ge", "Ge", "Ge", "Ge", "Ge", "Ge", "Ge", "Ge", "Ge", "Ge", "Ge", "Ge", "Ge", "Ge", "Ge", "Ge", "Ge", "Ge", "Ge", "Ge", "Ge", "Ge", "Ge", "Ge", "Ge", "Ge", "Ge", "Ge", "Ge", "Ge", "Ge", "Ge", "Ge", "Ge", "Ge", "Ge", "Ge", "Ge", "Ge", "Ge", "Ge", "Ge", "Ge"], "positions_A": [[7.975, -0.047, 0.985], [7.884, 1.304, 3.126], [2.008, 2.708, 3.053], [2.09, 4.142, 0.938], [7.952, -0.056, 5.056], [7.991, 1.418, 6.916], [2.012, 2.731, 6.934], [1.993, 4.208, 5.102], [7.97, 5.56, 0.982], [0.001, 6.82, 3.165], [2.017, 8.309, 3.039], [1.998, 9.73, 0.947], [7.952, 5.465, 5.065], [7.886, 6.935, 6.898], [2.019, 8.324, 6.897], [2.003, 9.973, 4.965], [4.014, -0.047, 0.977], [4.097, 1.28, 3.132], [5.975, 2.699, 3.06], [5.907, 4.063, 1.063], [4.025, -0.065, 5.055], [3.994, 1.395, 6.904], [5.978, 2.716, 6.936], [5.99, 4.099, 5.001], [4.019, 5.527, 1.017], [3.994, 6.737, 3.07], [5.974, 8.306, 3.073], [5.995, 9.696, 0.948], [4.026, 5.46, 5.057], [4.103, 6.851, 6.979], [5.977, 8.318, 6.927], [5.977, 9.853, 5.106], [7.954, -0.086, 8.96], [7.883, 1.327, 11.067], [2.014, 2.725, 10.997], [2.095, 4.09, 8.859], [7.954, -0.066, 12.984], [7.989, 1.387, 14.879], [1.996, 2.751, 14.921], [1.996, 4.198, 13.055], [7.963, 5.474, 8.967], [0.003, 6.818, 11.111], [2.026, 8.312, 11.007], [1.997, 9.753, 8.957], [7.955, 5.458, 13.022], [7.892, 6.952, 14.866], [1.994, 8.414, 14.899], [2.002, 9.981, 12.91], [4.03, -0.084, 8.965], [4.105, 1.296, 11.094], [5.977, 2.718, 10.987], [5.908, 3.982, 8.959], [4.028, -0.069, 13.016], [3.996, 1.395, 14.894], [5.994, 2.749, 14.883], [5.992, 4.092, 12.923], [4.037, 5.449, 8.932], [3.999, 6.723, 10.958], [5.971, 8.309, 11.006], [5.992, 9.642, 8.864], [4.028, 5.458, 12.963], [4.091, 6.955, 14.823], [5.992, 8.4, 14.907], [5.986, 9.854, 13.028], [-0.022, 0.098, 16.862], [-0.009, 1.555, 18.842], [1.997, 2.967, 18.867], [1.995, 4.292, 16.819], [0.001, 0.127, 20.838], [-0.001, 1.549, 22.836], [1.999, 2.963, 22.862], [1.997, 4.371, 20.865], [-0.0, 0.136, 24.835], [0.003, 1.53, 26.842], [1.997, 2.952, 26.862], [1.998, 4.371, 24.865], [0.006, 0.136, 28.853], [0.004, 1.554, 30.838], [2.02, 2.932, 30.811], [2.003, 4.391, 28.846], [-0.021, 5.702, 16.86], [-0.003, 7.197, 18.822], [1.997, 8.617, 18.893], [1.996, 10.023, 16.914], [0.002, 5.79, 20.831], [0.001, 7.197, 22.836], [1.999, 8.608, 22.889], [1.998, 10.01, 20.894], [-0.0, 5.784, 24.832], [0.001, 7.203, 26.82], [1.998, 8.616, 26.874], [2.0, 10.029, 24.876], [0.004, 5.794, 28.809], [-0.001, 7.152, 30.819], [2.026, 8.51, 30.839], [2.011, 10.017, 28.887], [4.014, 0.099, 16.869], [4.001, 1.554, 18.846], [5.991, 2.968, 18.884], [5.993, 4.261, 16.82], [3.992, 0.127, 20.837], [3.997, 1.549, 22.831], [5.993, 2.965, 22.869], [5.993, 4.383, 20.873], [3.999, 0.138, 24.827], [3.999, 1.546, 26.821], [6.001, 2.951, 26.891], [5.997, 4.367, 24.882], [3.998, 0.138, 28.808], [3.998, 1.517, 30.802], [5.978, 2.929, 30.864], [5.995, 4.393, 28.884], [4.012, 5.703, 16.829], [3.996, 7.194, 18.809], [5.991, 8.616, 18.866], [5.99, 9.938, 16.819], [3.991, 5.789, 20.829], [3.995, 7.193, 22.845], [5.993, 8.608, 22.866], [5.992, 10.017, 20.869], [3.999, 5.783, 24.854], [3.999, 7.207, 26.852], [5.998, 8.618, 26.867], [5.994, 10.025, 24.861], [3.998, 5.795, 28.85], [4.009, 7.058, 30.942], [5.975, 8.512, 30.82], [5.989, 10.026, 28.877]]}, "run_times": ["r²SCAN+rVV10 relaxation of a strained layer in VASP, 2 runs (4 to 32 atoms): 121 to 1,116 s each on 16 vCPUs (AMD EPYC).", "r²SCAN and HSE06 levels of a strained layer in VASP, 2 runs (4 to 32 atoms): 413 to 1,680 s each on 16 vCPUs (AMD EPYC).", "r²SCAN levels of a strained layer, without and with spin–orbit coupling, in VASP, 2 runs (4 to 32 atoms): 45 to 544 s each on 16 vCPUs (AMD EPYC, Intel Xeon).", "r²SCAN relaxation of the superlattice in VASP (128 atoms): 3,220 s on 60 vCPUs (AMD EPYC)."]}